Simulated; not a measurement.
{"formula": "TiNiCu2", "space_group": "F-43m", "property": "relaxed structure and formation energy", "method": {"name": "r²SCAN", "program": "dft", "known_error": "On alloys and other crystals with few anions or none in our tests, it missed measured formation enthalpies by 0.05 eV per atom and volumes by 1.5% on average. Its competing phases and elements may have used any of our builds. Put on one zero, their energies agreed within 0.13 meV per atom in nine of ten, but about one magnetic run in fifty ended in another state."}, "notes": ["A learned potential took the relaxation's first steps, and DFT finished it. No distortion of lower symmetry was looked for, except any that an order of spins or orbitals brings, so the crystal may be unstable against one.", "The hull is built from a list of measured and predicted phases of these elements, in the same method. Most of those were relaxed by a learned potential and then loosely by DFT, which in a few left the potential's cell as it was.", "In our tests the cohesive energies of 22 transition metals missed by 0.4 eV per atom on average, and a compound carries its elements' errors in proportion.", "The states at the Fermi level are averaged over about 0.1 eV.", "A label such as Cu1 counts that element's sites, in the structure's order.", "The formation energy is relative to ω-Ti (lower in r²SCAN than its usual form), ferromagnetic fcc Ni and fcc Cu.", "Our list of phases has no other structure of this formula, so none was compared."], "values": {"formation_energy_eV_per_atom": -0.15, "energy_above_hull_meV_per_atom": 82, "cohesive_energy_eV_per_atom": 4.43, "band_gap_eV": 0.0, "states_at_fermi_level_per_eV_per_atom": 0.77, "unenhanced_sommerfeld_coefficient_mJ_per_K2_per_mol_of_atoms": 1.81, "density_g_per_cm3": 7.91, "volume_Å3_per_atom": 12.27, "magnetic_order": "none", "dimensions_of_bonding": 3, "is_polar": false, "nearest_neighbours_Å": {"Ni–Cu": 2.52, "Ti–Cu": 2.52, "Ti–Ni": 2.52}, "neighbours": {"Ti": "4 Ni at 2.52 Å and 10 Cu (4 at 2.52 and 6 at 2.91 Å)", "Ni": "4 Ti at 2.52 Å and 10 Cu (4 at 2.52 and 6 at 2.91 Å)", "Cu1": "4 Ni at 2.52 Å, 4 Cu at 2.52 Å and 6 Ti at 2.91 Å", "Cu2": "4 Ti at 2.52 Å, 4 Cu at 2.52 Å and 6 Ni at 2.91 Å"}, "lowest_mixture_of_other_formulas": [{"formula": "TiNiCu", "space_group": "I4mm", "share_of_atoms": 0.75, "formation_energy_eV_per_atom": -0.309, "structure_is_from": "the Materials Project"}, {"formula": "Cu", "share_of_atoms": 0.25}], "energy_above_that_mixture_meV_per_atom": 82}, "structure": {"cell": {"a": 5.812}, "sites": [["Ti", "4a", 0, 0, 0], ["Ni", "4c", 0.25, 0.25, 0.25], ["Cu", "4b", 0.5, 0.5, 0.5], ["Cu", "4d", 0.75, 0.75, 0.75]], "relaxed_in": "r²SCAN", "before_relaxation": {"source": "a calculated one from the Open Quantum Materials Database", "space_group": "F-43m", "cell": {"a": 5.852}, "sites": [["Ti", "4a", 0, 0, 0], ["Ni", "4c", 0.25, 0.25, 0.25], ["Cu", "4b", 0.5, 0.5, 0.5], ["Cu", "4d", 0.75, 0.75, 0.75]]}}, "notes_on_the_results": {"notes": ["No lower state came from starting with parallel or opposed spins."]}, "run_times": {"relaxation_and_ground_state": ["The learned potential PET-OMat, first guess at the structure, which DFT may not use (4 atoms): 12 s on 4 vCPUs (AMD EPYC).", "r²SCAN single point, 12 runs: from 5 s (4 atoms, 9×9×9 k-mesh, light settings) to 49 s (8 atoms, 432 k-points, spin-polarised, light settings) on 4 vCPUs (Intel Xeon), summing to 3.6 min.", "r²SCAN relaxation, 2 runs (4 atoms): 8 s (9×9×9 k-mesh, 6 steps) and 20 s (16×16×16 k-mesh, 4 steps) on 4 vCPUs (Intel Xeon).", "r²SCAN single point with band energies (4 atoms, 1,024 k-points, bands at 145 k-points): 13 s on 4 vCPUs (Intel Xeon).", "Together these used 18 vCPU-minutes."]}}